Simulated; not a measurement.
{"material": "amorphous Si₀.₉Ba₀.₁O₁.₆₃N₀.₁₈ on GaN", "family": "amorphous insulators on GaN and silicon carbide", "design": {"channel": "GaN", "host": "Si", "guest": "Ba", "share": 0.1, "nitrogen": 0.1}, "what": "one periodic stack of amorphous Si₀.₉Ba₀.₁O₁.₆₃N₀.₁₈ and GaN(0001), with two interfaces", "formula": "Ba4Ga120H18N128O77Si38", "method": "Quenched from the melt with the learned potential PET-MAD, and partly relaxed in r²SCAN with the channel's inner planes held. The barriers use this stack's line-up, HSE06 edges for the channel, and dielectric-dependent PBE0 edges for the vibrating glass. The channel is two mirrored halves, whose backs are capped with hydrogen and face each other across a gap.", "check_against_measurements": {"summary": "Barriers for holes were compared with 18 photoemission values from three groups, mostly of simple oxides on GaN. A change of insulator within one group's values was 0.63 eV off, against 1.03 eV for predicting no change, but among the metal oxides alone it was hardly better than predicting no change. Barriers for electrons failed the same check (1.6 eV off, no better than no change), and oxynitrides, the interface's own dipole and the other properties are unchecked.", "properties": {"barrier for holes": {"bar": "missed, with an error in a change of 0.63 eV, where 0.5 was allowed and predicting no change gives 1.03", "least_change_taken_as_resolved": "0.65 eV"}}, "failed": {"barrier for electrons": "an error in a change of 1.63 eV, against a bar of 0.50 and 1.60 for predicting no change"}}, "known_limit": "Against 12 measured cases on GaN and SiC, ten of this method's conduction edges were within about 0.8 eV, as often high as low. MgO's was about 3 eV too low, and that of an oxide of Al and Ti 1.5 eV too high. So a change in the barrier for electrons between insulators was no better than predicting none.", "caveats": ["By our own rule, a cell is partly crystallised if its cations' strongest Bragg peak is over half a perfect crystal's. Glassy ones have 0.15 to 0.4 of it, and some lie between.", "The hybrid's gaps of these glasses can miss those of real films by about 2 eV either way. Silica's is 9.9 eV against a measured 8.9 (Afanas'ev and Stesmans, 2000), and MgO's barriers on GaN are 2.3 eV for holes and 0.1 for electrons, against a measured 1.2 and 2.8 (Supardan and colleagues, 2019)."], "against_photoemission": "This very pair wasn't compared. In the check's SiO₂ on GaN, the barrier for holes is within 0.1 eV of the median of 2 series of measurements (whose values span 1.2 eV). Nitrogen moves the valence edge, and this design may miss by another amount.", "quench_ps": 13.8, "partly_crystallised": false, "strongest_bragg_peak_of_the_cations": 0.16, "barriers_ev": {"electrons": 3.375, "holes": 0.772}, "r2scan_gap_at_one_k_point_ev": 1.482, "largest_force_left_ev_angstrom": 0.06, "structure_from_learned_potential": {"lattice_angstrom": [[9.567, 5.524, 0.0], [-9.567, 5.524, 0.0], [0.0, 0.0, 48.396]], "sites_fractional": [["Ga", 0.0069, 0.5003, 0.5852], ["Ga", 0.1699, 0.8379, 0.5797], ["Ga", 0.0039, 0.0033, 0.5748], ["Ga", 0.161, 0.3319, 0.5785], ["Ga", 0.3425, 0.6827, 0.5842], ["Ga", 0.3342, 0.1709, 0.5765], ["Ga", 0.4945, 0.5054, 0.5807], ["Ga", 0.6743, 0.8386, 0.5791], ["Ga", 0.5042, 0.0068, 0.5772], ["Ga", 0.6648, 0.3363, 0.5793], ["Ga", 0.8393, 0.6745, 0.5809], ["Ga", 0.8313, 0.1695, 0.5781], ["N", 0.1703, 0.669, 0.5693], ["N", 0.3345, 0.0013, 0.5653], ["N", 0.17, 0.1715, 0.5643], ["N", 0.328, 0.5067, 0.5683], ["N", 0.5064, 0.84, 0.5666], ["N", 0.5017, 0.3433, 0.566], ["N", 0.6687, 0.6674, 0.5674], ["N", 0.8381, 0.0055, 0.5648], ["N", 0.6655, 0.1735, 0.5648], ["N", 0.8388, 0.5041, 0.5701], ["N", 0.0024, 0.8344, 0.5651], ["N", 0.9968, 0.3377, 0.5664], ["Ga", 0.1672, 0.6658, 0.5278], ["Ga", 0.3329, 0.9994, 0.5254], ["Ga", 0.1675, 0.1679, 0.5247], ["Ga", 0.3327, 0.5016, 0.5271], ["Ga", 0.5001, 0.8332, 0.5262], ["Ga", 0.5009, 0.3356, 0.5259], ["Ga", 0.6671, 0.6663, 0.5266], ["Ga", 0.8332, 0.0007, 0.5252], ["Ga", 0.6664, 0.1676, 0.5252], ["Ga", 0.8354, 0.5007, 0.5276], ["Ga", 0.0002, 0.8324, 0.5254], ["Ga", 0.9993, 0.3347, 0.5263], ["N", 0.0, 0.5, 0.5129], ["N", 0.1667, 0.8333, 0.5129], ["N", 0.0, 0.0, 0.5129], ["N", 0.1667, 0.3333, 0.5129], ["N", 0.3333, 0.6667, 0.5129], ["N", 0.3333, 0.1667, 0.5129], ["N", 0.5, 0.5, 0.5129], ["N", 0.6667, 0.8333, 0.5129], ["N", 0.5, 0.0, 0.5129], ["N", 0.6667, 0.3333, 0.5129], ["N", 0.8333, 0.6667, 0.5129], ["N", 0.8333, 0.1667, 0.5129], ["Ga", 0.0, 0.5, 0.4724], ["Ga", 0.1667, 0.8333, 0.4724], ["Ga", 0.0, 0.0, 0.4724], ["Ga", 0.1667, 0.3333, 0.4724], ["Ga", 0.3333, 0.6667, 0.4724], ["Ga", 0.3333, 0.1667, 0.4724], ["Ga", 0.5, 0.5, 0.4724], ["Ga", 0.6667, 0.8333, 0.4724], ["Ga", 0.5, 0.0, 0.4724], ["Ga", 0.6667, 0.3333, 0.4724], ["Ga", 0.8333, 0.6667, 0.4724], ["Ga", 0.8333, 0.1667, 0.4724], ["N", 0.1667, 0.6667, 0.4592], ["N", 0.3333, 1.0, 0.4592], ["N", 0.1667, 0.1667, 0.4592], ["N", 0.3333, 0.5, 0.4592], ["N", 0.5, 0.8333, 0.4592], ["N", 0.5, 0.3333, 0.4592], ["N", 0.6667, 0.6667, 0.4592], ["N", 0.8333, 1.0, 0.4592], ["N", 0.6667, 0.1667, 0.4592], ["N", 0.8333, 0.5, 0.4592], ["N", 0.0, 0.8333, 0.4592], ["N", 1.0, 0.3333, 0.4592], ["Ga", 0.1667, 0.6667, 0.4188], ["Ga", 0.3333, 1.0, 0.4188], ["Ga", 0.1667, 0.1667, 0.4188], ["Ga", 0.3333, 0.5, 0.4188], ["Ga", 0.5, 0.8333, 0.4188], ["Ga", 0.5, 0.3333, 0.4188], ["Ga", 0.6667, 0.6667, 0.4188], ["Ga", 0.8333, 1.0, 0.4188], ["Ga", 0.6667, 0.1667, 0.4188], ["Ga", 0.8333, 0.5, 0.4188], ["Ga", 0.0, 0.8333, 0.4188], ["Ga", 1.0, 0.3333, 0.4188], ["N", 0.0, 0.5, 0.4055], ["N", 0.1667, 0.8333, 0.4055], ["N", 0.0, 0.0, 0.4055], ["N", 0.1667, 0.3333, 0.4055], ["N", 0.3333, 0.6667, 0.4055], ["N", 0.3333, 0.1667, 0.4055], ["N", 0.5, 0.5, 0.4055], ["N", 0.6667, 0.8333, 0.4055], ["N", 0.5, 0.0, 0.4055], ["N", 0.6667, 0.3333, 0.4055], ["N", 0.8333, 0.6667, 0.4055], ["N", 0.8333, 0.1667, 0.4055], ["Ga", 0.0, 0.5, 0.3651], ["Ga", 0.1667, 0.8333, 0.3651], ["Ga", 0.0, 0.0, 0.3651], ["Ga", 0.1667, 0.3333, 0.3651], ["Ga", 0.3333, 0.6667, 0.3651], ["Ga", 0.3333, 0.1667, 0.3651], ["Ga", 0.5, 0.5, 0.3651], ["Ga", 0.6667, 0.8333, 0.3651], ["Ga", 0.5, 0.0, 0.3651], ["Ga", 0.6667, 0.3333, 0.3651], ["Ga", 0.8333, 0.6667, 0.3651], ["Ga", 0.8333, 0.1667, 0.3651], ["N", 0.1667, 0.6667, 0.3519], ["N", 0.3333, 1.0, 0.3519], ["N", 0.1667, 0.1667, 0.3519], ["N", 0.3333, 0.5, 0.3519], ["N", 0.5, 0.8333, 0.3519], ["N", 0.5, 0.3333, 0.3519], ["N", 0.6667, 0.6667, 0.3519], ["N", 0.8333, 1.0, 0.3519], ["N", 0.6667, 0.1667, 0.3519], ["N", 0.8333, 0.5, 0.3519], ["N", 0.0, 0.8333, 0.3519], ["N", 1.0, 0.3333, 0.3519], ["H", 0.3333, 1.0, 0.3308], ["H", 0.1667, 0.1667, 0.3308], ["H", 0.3333, 0.5, 0.3308], ["H", 0.5, 0.8333, 0.3308], ["H", 0.6667, 0.6667, 0.3308], ["H", 0.6667, 0.1667, 0.3308], ["H", 0.8333, 0.5, 0.3308], ["H", 0.0, 0.8333, 0.3308], ["H", 1.0, 0.3333, 0.3308], ["Ga", 0.0059, 0.5015, 0.0018], ["Ga", 0.1653, 0.8277, 0.9978], ["Ga", 0.0105, 0.0057, 0.9995], ["Ga", 0.1728, 0.3313, 0.0026], ["Ga", 0.3363, 0.666, 0.0018], ["Ga", 0.3428, 0.1682, 0.0022], ["Ga", 0.5098, 0.5041, 0.0024], ["Ga", 0.6739, 0.8398, 0.9981], ["Ga", 0.5048, 0.0099, 0.996], ["Ga", 0.6783, 0.3379, 0.0015], ["Ga", 0.8343, 0.667, 0.0034], ["Ga", 0.8378, 0.1675, 0.999], ["N", 0.1726, 0.6684, 0.014], ["N", 0.3334, 0.9945, 0.0123], ["N", 0.1744, 0.1691, 0.0149], ["N", 0.3365, 0.4994, 0.0144], ["N", 0.5036, 0.8388, 0.0107], ["N", 0.5109, 0.3368, 0.0139], ["N", 0.6692, 0.6753, 0.0145], ["N", 0.8419, 0.0044, 0.0124], ["N", 0.6728, 0.1679, 0.013], ["N", 0.8411, 0.5022, 0.0154], ["N", 0.0041, 0.8362, 0.0125], ["N", 0.0048, 0.3312, 0.0125], ["Ga", 0.1675, 0.6677, 0.0539], ["Ga", 0.3334, 0.9978, 0.0528], ["Ga", 0.1672, 0.1665, 0.0545], ["Ga", 0.3335, 0.5, 0.0545], ["Ga", 0.5014, 0.8354, 0.0524], ["Ga", 0.5016, 0.3337, 0.0542], ["Ga", 0.6669, 0.6688, 0.0542], ["Ga", 0.8345, 0.0005, 0.053], ["Ga", 0.667, 0.166, 0.0533], ["Ga", 0.834, 0.4998, 0.0548], ["Ga", 0.0017, 0.8346, 0.0533], ["Ga", 0.9998, 0.3324, 0.0536], ["N", 0.0, 0.5, 0.0669], ["N", 0.1667, 0.8333, 0.0669], ["N", 0.0, 0.0, 0.0669], ["N", 0.1667, 0.3333, 0.0669], ["N", 0.3333, 0.6667, 0.0669], ["N", 0.3333, 0.1667, 0.0669], ["N", 0.5, 0.5, 0.0669], ["N", 0.6667, 0.8333, 0.0669], ["N", 0.5, 0.0, 0.0669], ["N", 0.6667, 0.3333, 0.0669], ["N", 0.8333, 0.6667, 0.0669], ["N", 0.8333, 0.1667, 0.0669], ["Ga", 0.0, 0.5, 0.1073], ["Ga", 0.1667, 0.8333, 0.1073], ["Ga", 0.0, 0.0, 0.1073], ["Ga", 0.1667, 0.3333, 0.1073], ["Ga", 0.3333, 0.6667, 0.1073], ["Ga", 0.3333, 0.1667, 0.1073], ["Ga", 0.5, 0.5, 0.1073], ["Ga", 0.6667, 0.8333, 0.1073], ["Ga", 0.5, 0.0, 0.1073], ["Ga", 0.6667, 0.3333, 0.1073], ["Ga", 0.8333, 0.6667, 0.1073], ["Ga", 0.8333, 0.1667, 0.1073], ["N", 0.1667, 0.6667, 0.1206], ["N", 0.3333, 1.0, 0.1206], ["N", 0.1667, 0.1667, 0.1206], ["N", 0.3333, 0.5, 0.1206], ["N", 0.5, 0.8333, 0.1206], ["N", 0.5, 0.3333, 0.1206], ["N", 0.6667, 0.6667, 0.1206], ["N", 0.8333, 1.0, 0.1206], ["N", 0.6667, 0.1667, 0.1206], ["N", 0.8333, 0.5, 0.1206], ["N", 0.0, 0.8333, 0.1206], ["N", 1.0, 0.3333, 0.1206], ["Ga", 0.1667, 0.6667, 0.161], ["Ga", 0.3333, 1.0, 0.161], ["Ga", 0.1667, 0.1667, 0.161], ["Ga", 0.3333, 0.5, 0.161], ["Ga", 0.5, 0.8333, 0.161], ["Ga", 0.5, 0.3333, 0.161], ["Ga", 0.6667, 0.6667, 0.161], ["Ga", 0.8333, 1.0, 0.161], ["Ga", 0.6667, 0.1667, 0.161], ["Ga", 0.8333, 0.5, 0.161], ["Ga", 0.0, 0.8333, 0.161], ["Ga", 1.0, 0.3333, 0.161], ["N", 0.0, 0.5, 0.1742], ["N", 0.1667, 0.8333, 0.1742], ["N", 0.0, 0.0, 0.1742], ["N", 0.1667, 0.3333, 0.1742], ["N", 0.3333, 0.6667, 0.1742], ["N", 0.3333, 0.1667, 0.1742], ["N", 0.5, 0.5, 0.1742], ["N", 0.6667, 0.8333, 0.1742], ["N", 0.5, 0.0, 0.1742], ["N", 0.6667, 0.3333, 0.1742], ["N", 0.8333, 0.6667, 0.1742], ["N", 0.8333, 0.1667, 0.1742], ["Ga", 0.0, 0.5, 0.2147], ["Ga", 0.1667, 0.8333, 0.2147], ["Ga", 0.0, 0.0, 0.2147], ["Ga", 0.1667, 0.3333, 0.2147], ["Ga", 0.3333, 0.6667, 0.2147], ["Ga", 0.3333, 0.1667, 0.2147], ["Ga", 0.5, 0.5, 0.2147], ["Ga", 0.6667, 0.8333, 0.2147], ["Ga", 0.5, 0.0, 0.2147], ["Ga", 0.6667, 0.3333, 0.2147], ["Ga", 0.8333, 0.6667, 0.2147], ["Ga", 0.8333, 0.1667, 0.2147], ["N", 0.1667, 0.6667, 0.2279], ["N", 0.3333, 1.0, 0.2279], ["N", 0.1667, 0.1667, 0.2279], ["N", 0.3333, 0.5, 0.2279], ["N", 0.5, 0.8333, 0.2279], ["N", 0.5, 0.3333, 0.2279], ["N", 0.6667, 0.6667, 0.2279], ["N", 0.8333, 1.0, 0.2279], ["N", 0.6667, 0.1667, 0.2279], ["N", 0.8333, 0.5, 0.2279], ["N", 0.0, 0.8333, 0.2279], ["N", 1.0, 0.3333, 0.2279], ["H", 0.3333, 1.0, 0.249], ["H", 0.1667, 0.1667, 0.249], ["H", 0.3333, 0.5, 0.249], ["H", 0.5, 0.8333, 0.249], ["H", 0.6667, 0.6667, 0.249], ["H", 0.6667, 0.1667, 0.249], ["H", 0.8333, 0.5, 0.249], ["H", 0.0, 0.8333, 0.249], ["H", 1.0, 0.3333, 0.249], ["O", 0.3895, 0.0218, 0.9093], ["Si", 0.7622, 0.0031, 0.9385], ["Si", 0.4157, 0.6023, 0.6394], ["O", 0.5179, 0.6428, 0.6656], ["Ba", 0.5879, 0.5722, 0.791], ["O", 0.8775, 0.9913, 0.9195], ["O", 0.3103, 0.0947, 0.7978], ["O", 0.5336, 0.0845, 0.7045], ["O", 0.8098, 0.157, 0.7003], ["O", 0.0228, 0.478, 0.623], ["O", 0.8877, 0.9208, 0.7822], ["O", 0.0855, 0.8798, 0.8365], ["O", 0.314, 0.6061, 0.9632], ["Si", 0.2046, 0.1648, 0.9504], ["Si", 0.8881, 0.6246, 0.8916], ["O", 0.2917, 0.9683, 0.7495], ["Si", 0.4575, 0.8895, 0.6404], ["O", 0.249, 0.0612, 0.8698], ["Si", 0.8649, 0.9053, 0.8911], ["Si", 0.3935, 0.0724, 0.773], ["N", 0.1612, 0.1858, 0.7694], ["Si", 0.7592, 0.5051, 0.9463], ["N", 0.6617, 0.0485, 0.9196], ["O", 0.6972, 0.8799, 0.961], ["O", 0.1723, 0.1612, 0.655], ["O", 0.8987, 0.0606, 0.6476], ["O", 0.6951, 0.2828, 0.9141], ["Si", 0.0532, 0.6288, 0.9439], ["O", 0.5688, 0.9282, 0.8449], ["N", 0.9202, 0.1208, 0.7553], ["Ba", 0.7161, 0.212, 0.8364], ["Si", 0.6193, 0.8041, 0.8528], ["Si", 0.4749, 0.8489, 0.7797], ["O", 0.6232, 0.4623, 0.9269], ["O", 0.4736, 0.0173, 0.6179], ["O", 0.4776, 0.2715, 0.8881], ["N", 0.4027, 0.7378, 0.6229], ["O", 0.7634, 0.6105, 0.7014], ["O", 0.2773, 0.807, 0.8457], ["Si", 0.1229, 0.7758, 0.8523], ["Si", 0.1024, 0.6204, 0.7056], ["O", 0.8034, 0.0981, 0.8079], ["Si", 0.0522, 0.134, 0.6326], ["N", 0.904, 0.5817, 0.9254], ["O", 0.7107, 0.3419, 0.7952], ["O", 0.7242, 0.2288, 0.7443], ["Si", 0.1156, 0.0298, 0.8501], ["Si", 0.404, 0.0501, 0.6832], ["Ba", 0.6739, 0.5215, 0.6522], ["O", 0.0193, 0.3179, 0.6688], ["O", 0.6167, 0.9533, 0.6533], ["O", 0.1382, 0.7785, 0.7129], ["O", 0.7616, 0.1224, 0.6129], ["O", 0.8703, 0.7629, 0.8947], ["N", 0.2508, 0.0397, 0.6973], ["O", 0.2357, 0.1562, 0.9178], ["O", 0.1546, 0.8438, 0.6176], ["Si", 0.1787, 0.9278, 0.7256], ["Si", 0.6295, 0.3731, 0.9011], ["O", 0.1624, 0.6273, 0.921], ["O", 0.0843, 0.3043, 0.7203], ["Si", 0.8034, 0.0158, 0.7816], ["O", 0.3771, 0.3653, 0.8048], ["O", 0.0899, 0.5839, 0.6728], ["O", 0.3513, 0.5364, 0.9198], ["O", 0.6239, 0.3029, 0.6172], ["Si", 0.6903, 0.1939, 0.943], ["O", 0.7194, 0.4642, 0.7476], ["Si", 0.3005, 0.583, 0.7456], ["Si", 0.0119, 0.0291, 0.7609], ["Si", 0.4895, 0.9812, 0.9279], ["Si", 0.3507, 0.4809, 0.9512], ["O", 0.4705, 0.1763, 0.6604], ["O", 0.8776, 0.7131, 0.6196], ["O", 0.0461, 0.9359, 0.7389], ["O", 0.2141, 0.3251, 0.9584], ["O", 0.7247, 0.3503, 0.9626], ["O", 0.4874, 0.5033, 0.9652], ["Si", 0.0227, 0.8504, 0.6293], ["Si", 0.3379, 0.127, 0.8976], ["O", 0.0293, 0.89, 0.6621], ["Si", 0.7486, 0.998, 0.6319], ["O", 0.0072, 0.0772, 0.6955], ["O", 0.2224, 0.5936, 0.7178], ["O", 0.0906, 0.2598, 0.6128], ["O", 0.1769, 0.4455, 0.7635], ["Si", 0.4123, 0.792, 0.8393], ["O", 0.7109, 0.8636, 0.8804], ["O", 0.4456, 0.692, 0.8589], ["O", 0.4233, 0.8143, 0.9267], ["O", 0.4409, 0.5776, 0.7417], ["O", 0.0309, 0.9946, 0.6139], ["O", 0.2525, 0.496, 0.6474], ["O", 0.4143, 0.7523, 0.8073], ["O", 0.742, 0.4852, 0.8794], ["Si", 0.7913, 0.4993, 0.7166], ["O", 0.3706, 0.9072, 0.6662], ["O", 0.3598, 0.7452, 0.7577], ["O", 0.0127, 0.5001, 0.9647], ["O", 0.3376, 0.1755, 0.9652], ["O", 0.7166, 0.8581, 0.6157], ["O", 0.9877, 0.0074, 0.8698], ["O", 0.7186, 0.3501, 0.6983], ["Si", 0.3121, 0.6553, 0.9295], ["O", 0.6376, 0.8939, 0.7714], ["Si", 0.095, 0.4687, 0.6516], ["Si", 0.1163, 0.0419, 0.6788], ["Si", 0.6697, 0.3148, 0.7638], ["O", 0.1485, 0.144, 0.8267], ["O", 0.8205, 0.1633, 0.9585], ["Si", 0.698, 0.203, 0.7112], ["Si", 0.0863, 0.2792, 0.7538], ["O", 0.7746, 0.6142, 0.9688], ["O", 0.1311, 0.7766, 0.9608], ["O", 0.9509, 0.529, 0.7203], ["O", 0.6791, 0.7512, 0.8296], ["O", 0.4996, 0.2221, 0.7596], ["O", 0.3459, 0.1675, 0.6138], ["Ba", 0.6286, 0.7586, 0.7093], ["Si", 0.9785, 0.2134, 0.6954], ["N", 0.0194, 0.6498, 0.8711], ["Si", 0.4781, 0.1696, 0.6271], ["Si", 0.2573, 0.2117, 0.7998], ["O", 0.4742, 0.9939, 0.7851], ["N", 0.5286, 0.071, 0.9589], ["O", 0.0556, 0.0531, 0.9628], ["O", 0.4757, 0.5255, 0.6183]]}, "structure_after_r2scan": {"lattice_angstrom": [[9.567, 5.524, 0.0], [-9.567, 5.524, 0.0], [0.0, 0.0, 48.396]], "sites_fractional": [["Ga", 0.0041, 0.4957, 0.5851], ["Ga", 0.1668, 0.8338, 0.5796], ["Ga", 0.0017, 0.9994, 0.575], ["Ga", 0.1576, 0.3266, 0.5789], ["Ga", 0.3389, 0.6774, 0.584], ["Ga", 0.332, 0.1672, 0.5766], ["Ga", 0.4913, 0.5015, 0.5809], ["Ga", 0.6713, 0.8347, 0.579], ["Ga", 0.5017, 0.0028, 0.5775], ["Ga", 0.6615, 0.3316, 0.5799], ["Ga", 0.8354, 0.6694, 0.5806], ["Ga", 0.8287, 0.1652, 0.5784], ["N", 0.1672, 0.665, 0.569], ["N", 0.3323, 0.9977, 0.5653], ["N", 0.1678, 0.1674, 0.5643], ["N", 0.3246, 0.5021, 0.5682], ["N", 0.5035, 0.8364, 0.5666], ["N", 0.4994, 0.34, 0.5662], ["N", 0.6654, 0.6635, 0.5673], ["N", 0.836, 0.0018, 0.5648], ["N", 0.6631, 0.17, 0.565], ["N", 0.8357, 0.4993, 0.57], ["N", 0.9993, 0.8304, 0.565], ["N", 0.9944, 0.3333, 0.5664], ["Ga", 0.1668, 0.6653, 0.5278], ["Ga", 0.3327, 0.999, 0.5255], ["Ga", 0.1673, 0.1676, 0.5248], ["Ga", 0.332, 0.5009, 0.5272], ["Ga", 0.4998, 0.8331, 0.5263], ["Ga", 0.5008, 0.3354, 0.5261], ["Ga", 0.6667, 0.6658, 0.5267], ["Ga", 0.8331, 0.0004, 0.5253], ["Ga", 0.6661, 0.1673, 0.5254], ["Ga", 0.8347, 0.4998, 0.5277], ["Ga", 0.9999, 0.832, 0.5254], ["Ga", 0.999, 0.3341, 0.5264], ["N", 0.0, 0.5, 0.5129], ["N", 0.1667, 0.8333, 0.5129], ["N", 0.0, 0.0, 0.5129], ["N", 0.1667, 0.3333, 0.5129], ["N", 0.3333, 0.6667, 0.5129], ["N", 0.3333, 0.1667, 0.5129], ["N", 0.5, 0.5, 0.5129], ["N", 0.6667, 0.8333, 0.5129], ["N", 0.5, 0.0, 0.5129], ["N", 0.6667, 0.3333, 0.5129], ["N", 0.8333, 0.6667, 0.5129], ["N", 0.8333, 0.1667, 0.5129], ["Ga", 0.0, 0.5, 0.4724], ["Ga", 0.1667, 0.8333, 0.4724], ["Ga", 0.0, 0.0, 0.4724], ["Ga", 0.1667, 0.3333, 0.4724], ["Ga", 0.3333, 0.6667, 0.4724], ["Ga", 0.3333, 0.1667, 0.4724], ["Ga", 0.5, 0.5, 0.4724], ["Ga", 0.6667, 0.8333, 0.4724], ["Ga", 0.5, 0.0, 0.4724], ["Ga", 0.6667, 0.3333, 0.4724], ["Ga", 0.8333, 0.6667, 0.4724], ["Ga", 0.8333, 0.1667, 0.4724], ["N", 0.1667, 0.6667, 0.4592], ["N", 0.3333, 1.0, 0.4592], ["N", 0.1667, 0.1667, 0.4592], ["N", 0.3333, 0.5, 0.4592], ["N", 0.5, 0.8333, 0.4592], ["N", 0.5, 0.3333, 0.4592], ["N", 0.6667, 0.6667, 0.4592], ["N", 0.8333, 1.0, 0.4592], ["N", 0.6667, 0.1667, 0.4592], ["N", 0.8333, 0.5, 0.4592], ["N", 0.0, 0.8333, 0.4592], ["N", 1.0, 0.3333, 0.4592], ["Ga", 0.1667, 0.6667, 0.4188], ["Ga", 0.3333, 1.0, 0.4188], ["Ga", 0.1667, 0.1667, 0.4188], ["Ga", 0.3333, 0.5, 0.4188], ["Ga", 0.5, 0.8333, 0.4188], ["Ga", 0.5, 0.3333, 0.4188], ["Ga", 0.6667, 0.6667, 0.4188], ["Ga", 0.8333, 1.0, 0.4188], ["Ga", 0.6667, 0.1667, 0.4188], ["Ga", 0.8333, 0.5, 0.4188], ["Ga", 0.0, 0.8333, 0.4188], ["Ga", 1.0, 0.3333, 0.4188], ["N", 0.0, 0.5, 0.4055], ["N", 0.1667, 0.8333, 0.4055], ["N", 0.0, 0.0, 0.4055], ["N", 0.1667, 0.3333, 0.4055], ["N", 0.3333, 0.6667, 0.4055], ["N", 0.3333, 0.1667, 0.4055], ["N", 0.5, 0.5, 0.4055], ["N", 0.6667, 0.8333, 0.4055], ["N", 0.5, 0.0, 0.4055], ["N", 0.6667, 0.3333, 0.4055], ["N", 0.8333, 0.6667, 0.4055], ["N", 0.8333, 0.1667, 0.4055], ["Ga", 0.0, 0.5, 0.3651], ["Ga", 0.1667, 0.8333, 0.3651], ["Ga", 0.0, 0.0, 0.3651], ["Ga", 0.1667, 0.3333, 0.3651], ["Ga", 0.3333, 0.6667, 0.3651], ["Ga", 0.3333, 0.1667, 0.3651], ["Ga", 0.5, 0.5, 0.3651], ["Ga", 0.6667, 0.8333, 0.3651], ["Ga", 0.5, 0.0, 0.3651], ["Ga", 0.6667, 0.3333, 0.3651], ["Ga", 0.8333, 0.6667, 0.3651], ["Ga", 0.8333, 0.1667, 0.3651], ["N", 0.1667, 0.6667, 0.3519], ["N", 0.3333, 1.0, 0.3519], ["N", 0.1667, 0.1667, 0.3519], ["N", 0.3333, 0.5, 0.3519], ["N", 0.5, 0.8333, 0.3519], ["N", 0.5, 0.3333, 0.3519], ["N", 0.6667, 0.6667, 0.3519], ["N", 0.8333, 1.0, 0.3519], ["N", 0.6667, 0.1667, 0.3519], ["N", 0.8333, 0.5, 0.3519], ["N", 0.0, 0.8333, 0.3519], ["N", 1.0, 0.3333, 0.3519], ["H", 0.3333, 1.0, 0.3308], ["H", 0.1667, 0.1667, 0.3308], ["H", 0.3333, 0.5, 0.3308], ["H", 0.5, 0.8333, 0.3308], ["H", 0.6667, 0.6667, 0.3308], ["H", 0.6667, 0.1667, 0.3308], ["H", 0.8333, 0.5, 0.3308], ["H", 0.0, 0.8333, 0.3308], ["H", 1.0, 0.3333, 0.3308], ["Ga", 0.002, 0.4993, 0.0016], ["Ga", 0.1601, 0.8245, 0.9975], ["Ga", 0.0056, 0.0035, 0.9995], ["Ga", 0.1691, 0.3294, 0.0026], ["Ga", 0.3324, 0.6639, 0.0017], ["Ga", 0.3385, 0.1658, 0.0017], ["Ga", 0.5069, 0.5029, 0.0017], ["Ga", 0.6692, 0.838, 0.9981], ["Ga", 0.4995, 0.0072, 0.9961], ["Ga", 0.6747, 0.3359, 0.0013], ["Ga", 0.8296, 0.6639, 0.0029], ["Ga", 0.833, 0.165, 0.9983], ["N", 0.1688, 0.6663, 0.0139], ["N", 0.3285, 0.9923, 0.0122], ["N", 0.1709, 0.1672, 0.0148], ["N", 0.3334, 0.4978, 0.0143], ["N", 0.4994, 0.8365, 0.0109], ["N", 0.507, 0.3349, 0.0135], ["N", 0.6656, 0.6739, 0.0144], ["N", 0.8376, 0.0029, 0.0123], ["N", 0.6691, 0.1659, 0.0129], ["N", 0.8376, 0.4999, 0.0154], ["N", 0.9995, 0.8335, 0.0123], ["N", 0.0008, 0.3287, 0.0123], ["Ga", 0.167, 0.6675, 0.0538], ["Ga", 0.3326, 0.9975, 0.0527], ["Ga", 0.167, 0.1663, 0.0544], ["Ga", 0.3333, 0.4998, 0.0543], ["Ga", 0.5006, 0.8349, 0.0524], ["Ga", 0.5012, 0.3335, 0.0538], ["Ga", 0.6663, 0.6686, 0.0541], ["Ga", 0.834, 0.0005, 0.0529], ["Ga", 0.6667, 0.1658, 0.0531], ["Ga", 0.8336, 0.4996, 0.0546], ["Ga", 0.0009, 0.834, 0.0531], ["Ga", 0.9992, 0.332, 0.0535], ["N", 0.0, 0.5, 0.0669], ["N", 0.1667, 0.8333, 0.0669], ["N", 0.0, 0.0, 0.0669], ["N", 0.1667, 0.3333, 0.0669], ["N", 0.3333, 0.6667, 0.0669], ["N", 0.3333, 0.1667, 0.0669], ["N", 0.5, 0.5, 0.0669], ["N", 0.6667, 0.8333, 0.0669], ["N", 0.5, 0.0, 0.0669], ["N", 0.6667, 0.3333, 0.0669], ["N", 0.8333, 0.6667, 0.0669], ["N", 0.8333, 0.1667, 0.0669], ["Ga", 0.0, 0.5, 0.1073], ["Ga", 0.1667, 0.8333, 0.1073], ["Ga", 0.0, 0.0, 0.1073], ["Ga", 0.1667, 0.3333, 0.1073], ["Ga", 0.3333, 0.6667, 0.1073], ["Ga", 0.3333, 0.1667, 0.1073], ["Ga", 0.5, 0.5, 0.1073], ["Ga", 0.6667, 0.8333, 0.1073], ["Ga", 0.5, 0.0, 0.1073], ["Ga", 0.6667, 0.3333, 0.1073], ["Ga", 0.8333, 0.6667, 0.1073], ["Ga", 0.8333, 0.1667, 0.1073], ["N", 0.1667, 0.6667, 0.1206], ["N", 0.3333, 1.0, 0.1206], ["N", 0.1667, 0.1667, 0.1206], ["N", 0.3333, 0.5, 0.1206], ["N", 0.5, 0.8333, 0.1206], ["N", 0.5, 0.3333, 0.1206], ["N", 0.6667, 0.6667, 0.1206], ["N", 0.8333, 1.0, 0.1206], ["N", 0.6667, 0.1667, 0.1206], ["N", 0.8333, 0.5, 0.1206], ["N", 0.0, 0.8333, 0.1206], ["N", 1.0, 0.3333, 0.1206], ["Ga", 0.1667, 0.6667, 0.161], ["Ga", 0.3333, 1.0, 0.161], ["Ga", 0.1667, 0.1667, 0.161], ["Ga", 0.3333, 0.5, 0.161], ["Ga", 0.5, 0.8333, 0.161], ["Ga", 0.5, 0.3333, 0.161], ["Ga", 0.6667, 0.6667, 0.161], ["Ga", 0.8333, 1.0, 0.161], ["Ga", 0.6667, 0.1667, 0.161], ["Ga", 0.8333, 0.5, 0.161], ["Ga", 0.0, 0.8333, 0.161], ["Ga", 1.0, 0.3333, 0.161], ["N", 0.0, 0.5, 0.1742], ["N", 0.1667, 0.8333, 0.1742], ["N", 0.0, 0.0, 0.1742], ["N", 0.1667, 0.3333, 0.1742], ["N", 0.3333, 0.6667, 0.1742], ["N", 0.3333, 0.1667, 0.1742], ["N", 0.5, 0.5, 0.1742], ["N", 0.6667, 0.8333, 0.1742], ["N", 0.5, 0.0, 0.1742], ["N", 0.6667, 0.3333, 0.1742], ["N", 0.8333, 0.6667, 0.1742], ["N", 0.8333, 0.1667, 0.1742], ["Ga", 0.0, 0.5, 0.2147], ["Ga", 0.1667, 0.8333, 0.2147], ["Ga", 0.0, 0.0, 0.2147], ["Ga", 0.1667, 0.3333, 0.2147], ["Ga", 0.3333, 0.6667, 0.2147], ["Ga", 0.3333, 0.1667, 0.2147], ["Ga", 0.5, 0.5, 0.2147], ["Ga", 0.6667, 0.8333, 0.2147], ["Ga", 0.5, 0.0, 0.2147], ["Ga", 0.6667, 0.3333, 0.2147], ["Ga", 0.8333, 0.6667, 0.2147], ["Ga", 0.8333, 0.1667, 0.2147], ["N", 0.1667, 0.6667, 0.2279], ["N", 0.3333, 1.0, 0.2279], ["N", 0.1667, 0.1667, 0.2279], ["N", 0.3333, 0.5, 0.2279], ["N", 0.5, 0.8333, 0.2279], ["N", 0.5, 0.3333, 0.2279], ["N", 0.6667, 0.6667, 0.2279], ["N", 0.8333, 1.0, 0.2279], ["N", 0.6667, 0.1667, 0.2279], ["N", 0.8333, 0.5, 0.2279], ["N", 0.0, 0.8333, 0.2279], ["N", 1.0, 0.3333, 0.2279], ["H", 0.3333, 1.0, 0.249], ["H", 0.1667, 0.1667, 0.249], ["H", 0.3333, 0.5, 0.249], ["H", 0.5, 0.8333, 0.249], ["H", 0.6667, 0.6667, 0.249], ["H", 0.6667, 0.1667, 0.249], ["H", 0.8333, 0.5, 0.249], ["H", 0.0, 0.8333, 0.249], ["H", 1.0, 0.3333, 0.249], ["O", 0.3735, 0.0139, 0.9096], ["Si", 0.7477, 0.9953, 0.9381], ["Si", 0.4064, 0.5929, 0.6396], ["O", 0.5075, 0.6338, 0.6659], ["Ba", 0.568, 0.5439, 0.7925], ["O", 0.8611, 0.9801, 0.9191], ["O", 0.283, 0.0639, 0.7975], ["O", 0.5175, 0.0636, 0.7045], ["O", 0.7948, 0.1409, 0.6992], ["O", 0.016, 0.4652, 0.6225], ["O", 0.8584, 0.8826, 0.7793], ["O", 0.0631, 0.862, 0.8374], ["O", 0.3015, 0.6012, 0.9632], ["Si", 0.1939, 0.1606, 0.9502], ["Si", 0.8729, 0.6132, 0.8914], ["O", 0.2747, 0.946, 0.7491], ["Si", 0.4481, 0.8792, 0.6402], ["O", 0.2276, 0.0483, 0.8702], ["Si", 0.8454, 0.8907, 0.891], ["Si", 0.3724, 0.0452, 0.7735], ["N", 0.1349, 0.1554, 0.769], ["Si", 0.7441, 0.4946, 0.946], ["N", 0.6471, 0.0402, 0.9191], ["O", 0.6853, 0.8739, 0.9611], ["O", 0.1629, 0.1466, 0.6551], ["O", 0.8897, 0.0506, 0.6474], ["O", 0.6792, 0.2735, 0.914], ["Si", 0.0388, 0.6209, 0.9437], ["O", 0.5473, 0.9042, 0.845], ["N", 0.8948, 0.0893, 0.7544], ["Ba", 0.7129, 0.1829, 0.8367], ["Si", 0.595, 0.7793, 0.8538], ["Si", 0.4488, 0.8175, 0.7797], ["O", 0.607, 0.4511, 0.927], ["O", 0.4648, 0.008, 0.6178], ["O", 0.4602, 0.2619, 0.888], ["N", 0.3944, 0.728, 0.6227], ["O", 0.7398, 0.5861, 0.7035], ["O", 0.2574, 0.7898, 0.8444], ["Si", 0.104, 0.7585, 0.8523], ["Si", 0.0841, 0.5979, 0.7059], ["O", 0.7779, 0.056, 0.807], ["Si", 0.044, 0.1228, 0.6329], ["N", 0.889, 0.5723, 0.9255], ["O", 0.6972, 0.3094, 0.7961], ["O", 0.7055, 0.2021, 0.7444], ["Si", 0.0935, 0.0129, 0.8502], ["Si", 0.3899, 0.0332, 0.6832], ["Ba", 0.6622, 0.5129, 0.6533], ["O", 0.0103, 0.3018, 0.6684], ["O", 0.607, 0.9446, 0.6529], ["O", 0.1263, 0.7582, 0.7121], ["O", 0.7527, 0.1118, 0.6125], ["O", 0.8587, 0.7533, 0.8948], ["N", 0.2367, 0.021, 0.6972], ["O", 0.2211, 0.1503, 0.9176], ["O", 0.1464, 0.8339, 0.6174], ["Si", 0.1629, 0.9059, 0.7251], ["Si", 0.6129, 0.3629, 0.9008], ["O", 0.1471, 0.6187, 0.9208], ["O", 0.0631, 0.2814, 0.7205], ["Si", 0.7767, 0.9796, 0.7799], ["O", 0.3543, 0.3364, 0.8039], ["O", 0.0723, 0.5635, 0.673], ["O", 0.3372, 0.5294, 0.9196], ["O", 0.6157, 0.294, 0.6176], ["Si", 0.6769, 0.186, 0.9427], ["O", 0.7017, 0.4368, 0.7491], ["Si", 0.2721, 0.5503, 0.7466], ["Si", 0.9876, 0.9985, 0.7597], ["Si", 0.475, 0.9736, 0.9278], ["Si", 0.3399, 0.4775, 0.951], ["O", 0.4579, 0.1614, 0.6608], ["O", 0.8689, 0.7018, 0.6192], ["O", 0.0272, 0.9103, 0.7375], ["O", 0.2053, 0.3209, 0.9585], ["O", 0.7122, 0.3411, 0.9623], ["O", 0.4778, 0.503, 0.9649], ["Si", 0.0138, 0.8389, 0.6291], ["Si", 0.3206, 0.1175, 0.8974], ["O", 0.0169, 0.8751, 0.6618], ["Si", 0.7393, 0.9884, 0.632], ["O", 0.9936, 0.0602, 0.6949], ["O", 0.1995, 0.5647, 0.7182], ["O", 0.0832, 0.2474, 0.6125], ["O", 0.1463, 0.4142, 0.7643], ["Si", 0.3903, 0.7693, 0.8394], ["O", 0.6879, 0.8417, 0.8813], ["O", 0.4207, 0.6707, 0.86], ["O", 0.4085, 0.8066, 0.9264], ["O", 0.4117, 0.5428, 0.7432], ["O", 0.0224, 0.9837, 0.6139], ["O", 0.2433, 0.4852, 0.6475], ["O", 0.3932, 0.7239, 0.8078], ["O", 0.7246, 0.4768, 0.8794], ["Si", 0.7714, 0.4758, 0.7181], ["O", 0.3574, 0.8923, 0.6656], ["O", 0.3305, 0.7124, 0.7585], ["O", 0.0004, 0.4932, 0.9647], ["O", 0.3275, 0.1709, 0.9648], ["O", 0.7084, 0.8491, 0.6156], ["O", 0.9643, 0.9944, 0.8692], ["O", 0.7013, 0.3297, 0.6991], ["Si", 0.2972, 0.6478, 0.9292], ["O", 0.6094, 0.8603, 0.7699], ["Si", 0.0842, 0.4536, 0.6517], ["Si", 0.1042, 0.0262, 0.6788], ["Si", 0.6527, 0.2862, 0.7649], ["O", 0.1249, 0.1226, 0.8261], ["O", 0.8078, 0.1555, 0.9578], ["Si", 0.6817, 0.182, 0.7112], ["Si", 0.06, 0.2488, 0.7537], ["O", 0.7577, 0.5996, 0.9694], ["O", 0.1182, 0.7689, 0.9608], ["O", 0.9328, 0.5108, 0.7208], ["O", 0.6534, 0.7232, 0.831], ["O", 0.4823, 0.1963, 0.7613], ["O", 0.339, 0.16, 0.6139], ["Ba", 0.6028, 0.725, 0.7129], ["Si", 0.9629, 0.1947, 0.6949], ["N", 0.0031, 0.6324, 0.8715], ["Si", 0.4697, 0.1601, 0.6275], ["Si", 0.2331, 0.1836, 0.7991], ["O", 0.4496, 0.9629, 0.7855], ["N", 0.5169, 0.0628, 0.9589], ["O", 0.0451, 0.0494, 0.9628], ["O", 0.4672, 0.5167, 0.6183]]}, "definitions": "The barrier for holes is the channel's valence edge less the insulator's, and that for electrons is the insulator's conduction edge less the channel's. By our own rule, the glass's valence edge passes over one filled level for every 20 anions, which in oxides usually puts it 0.2 to 0.7 eV under the highest, and with nitrogen can put it further. Its conduction edge passes over up to as many empty levels that are spread over fewer than ten atoms.", "run_times": ["r²SCAN and HSE06 on the channel's crystal (4 atoms): 11 s on 16 vCPUs (Intel Xeon).", "melt, quench and vibrations of the glass with PET-MAD, 6 runs (115 atoms): 1,349 to 2,740 s each on 4 vCPUs (AMD EPYC, Intel Xeon).", "r²SCAN relaxation of the glass in the DFT code, 6 runs (115 atoms): 161 to 673 s each on 16 vCPUs (Intel Xeon).", "levels of the glass in the DFT code, once with HSE06 and twice with dielectric-dependent PBE0, 6 runs (115 atoms): 286 to 429 s each on 16 vCPUs (Intel Xeon).", "melt and quench of the insulator on the channel with PET-MAD, 10 runs (295 atoms): 573 to 3,715 s each on 16 vCPUs (AMD EPYC, Intel Xeon).", "r²SCAN relaxation of the stack in the DFT code, 10 runs (385 atoms): 445 to 1,154 s each on 16 vCPUs (Intel Xeon)."]}